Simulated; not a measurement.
{"formula": "Li3VO4·8H2O", "space_group": "P1", "property": "band gap under pressure", "method": {"name": "r²SCAN+rVV10, from cells of slightly less and more volume with the shape and atoms relaxed, at 0 K", "program": "dft", "known_error": "In our tests of r²SCAN on nine mostly stiff crystals without moments, the gap's dE/d ln V was on average 1.0 eV from the measured one and its dE/dP 7 meV per GPa, though a soft crystal's error per GPa can be many times that."}, "notes": ["Its molecules, chains or layers are only weakly bound to one another, so the modulus, and any slope per GPa, is rough.", "The remaining notes are on the crystal's structure and ground state.", "In a chromate or an alkali metal's vanadate, the gap in r²SCAN+rVV10 can be too wide, as four were by 15 to 23% in our tests."], "caution": "Some of these results are doubtful; see the notes after them.", "values": {"gap_slope_with_pressure_meV_per_GPa": 15.7, "gap_slope_with_log_volume_eV": -0.67, "least_direct_gap_slope_with_log_volume_eV": -0.66, "hydrostatic_bulk_modulus_GPa": 42.7}, "structure": {"cell": {"a": 5.859, "b": 6.448, "c": 7.229, "alpha": 88.92, "beta": 89.54, "gamma": 88.95}, "sites": [["Li", "1a", 0, 0, 0], ["Li", "1a", 0.0929, 0.6165, 0.4833], ["Li", "1a", 0.5005, 0.1096, 0.7679], ["V", "1a", 0.5861, 0.4913, 0.2692], ["O", "1a", 0.0109, 0.4978, 0.7251], ["O", "1a", 0.0135, 0.911, 0.4967], ["O", "1a", 0.0862, 0.1641, 0.2063], ["O", "1a", 0.0871, 0.7135, 0.0332], ["O", "1a", 0.166, 0.1067, 0.7874], ["O", "1a", 0.4223, 0.5956, 0.4433], ["O", "1a", 0.523, 0.6169, 0.0643], ["O", "1a", 0.523, 0.2338, 0.25], ["O", "1a", 0.5633, 0.9733, 0.5354], ["O", "1a", 0.5668, 0.4042, 0.7547], ["O", "1a", 0.6655, -0.0041, 0.9816], ["O", "1a", 0.8719, 0.5117, 0.3106], ["H", "1a", 0.0373, 0.5794, 0.8374], ["H", "1a", 0.0469, 0.9996, 0.3866], ["H", "1a", 0.1147, 0.0334, 0.6757], ["H", "1a", 0.1188, 0.2533, 0.7661], ["H", "1a", 0.2513, 0.1968, 0.2172], ["H", "1a", 0.2521, 0.6789, 0.0523], ["H", "1a", 0.4992, 0.482, 0.6482], ["H", "1a", 0.4997, 0.8379, 0.5005], ["H", "1a", 0.538, 0.486, 0.8683], ["H", "1a", 0.541, 0.0693, 0.4269], ["H", "1a", 0.6115, 0.0846, 0.086], ["H", "1a", 0.6153, 0.8529, 0.0143], ["H", "1a", 0.8461, 0.9268, 0.5139], ["H", "1a", 0.8467, 0.4645, 0.73], ["H", "1a", 1.0018, 0.2916, 0.2442], ["H", "1a", 1.0032, 0.6399, 0.1337]], "relaxed_in": "r²SCAN+rVV10", "starting_structure": "a calculated one from the Materials Project"}, "ground_state": {"method": "r²SCAN+rVV10", "program": "dft", "energy_above_hull_meV_per_atom": 0, "band_gap_eV": 4.51, "magnetic_order": "none"}, "notes_on_the_results": {"notes": ["With 2% less and more volume (steps of 0.02 in ln V), and the shape and atoms relaxed, the pressure changes by +0.89 and −0.82 GPa, which is a bulk modulus of 42.7 GPa. Each 1% of volume changes a by 0.31%, b by 0.33% and c by 0.35%, and the angles too.", "The r²SCAN+rVV10 gap changes by +13 meV when squeezed and by −13 meV when stretched, so dE/d ln V is −0.67 eV and dE/dP is 15.7 meV per GPa.", "The gap stays direct, so the least direct gap has nearly the same slope.", "A slope of under 1 eV in the volume is within the method's error, so even its sign is unsure."]}, "run_times": {"this_property": ["r²SCAN+rVV10 relaxation in a fixed cell, 9 runs (32 atoms, 144 k-points): from 23 s (1 step) to 61 s (5 steps) on 16 vCPUs (AMD EPYC), summing to 7.0 min.", "r²SCAN+rVV10 single point with band energies, 3 runs (32 atoms, 36 k-points, bands at 83 k-points): 15 to 18 s each on 16 vCPUs (AMD EPYC), summing to 51 s.", "Together these used 2.1 vCPU-hours."]}}